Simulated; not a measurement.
{"formula": "SiC", "crystal": "4H-SiC", "space_group": "P6_3mc", "property": "how much a point defect lowers the lattice thermal conductivity", "of": {"defect": "Ga on C's site", "site": "2b (0.3333, 0.6667, 0.4381)", "charge": 0, "unpaired_electrons": 1, "guest's_distance_from_that_site_in_r²SCAN_Å": 0.05, "masses_amu": {"Ga": 69.7, "C": 12.0}, "1e20_per_cm3_as_percent_of_the_atoms": 0.1}, "series": ["Defects on C's site in 4H-SiC, at a charge of 0, as scatterers of heat", "Ga on C's site in 4H-SiC, at each charge, as a scatterer of heat", "Ga on C's site in different crystals, at a charge of 0, as a scatterer of heat"], "method": {"programs": "VASP 6.6.1 for the forces, phono3py 4.13 for three-phonon scattering and the Boltzmann equation, FourPhonon 1.3 for four-phonon scattering, and our own scripts for the sum over the three lowest branches, isotope scattering (by Tamura's formula), relaxations, force constants and T-matrix", "steps": ["The defect's spin and starting structure were taken from a separate search of ours in VASP, among several structures. By that search's energies in r²SCAN, set against HSE06's band edges, this is its stable charge for Fermi levels from 1.32 to 1.8 eV above the valence-band top, in a gap of 3.14 eV.", "It was relaxed in r²SCAN in supercells of 72 and 256 sites, and from r²SCAN's structure in HSE06 and in PBEsol in 72, each at that method's own lattice constants, with its spin held. Since one k-point can distort a defect in the small supercell, r²SCAN relaxed it there with 3 symmetric ones, and the force that one alone then leaves was taken out of the other two methods' relaxations. Its distances and stretching constants are given for the large supercell in r²SCAN, and for the small one in the other two. ", "In each of those, force constants were calculated for the guest and its first neighbours, and for any far-moved or spin-bearing atoms and their neighbours, by moves of ±0.02 Å, with symmetry used for equivalent atoms. In r²SCAN's small supercell that was done for the nearest 17 atoms, out to about the second neighbours, and every method takes the outer ones' part from there. HSE06 and PBEsol take the change from the small supercell to the large one from r²SCAN. Further out, to about 8 Å, the change in the force constants comes from the defect's strain and the pure crystal's third-order constants.", "Each phonon's rate of scattering is the T-matrix's, which holds to all orders for one defect in an endless crystal (after Mingo and others, 2010). It's averaged over the defect's orientations, multiplied by the concentration, and added to the phonon's other rates. A rate that is given for a frequency is a weighted mean over the phonons within about 12% of it, each scaled to it as the fourth power (or within about 20% and as the square, for the pure crystal's). So near a sharp resonance it can be far from the rate at that very frequency. Mass and bonds interfere, so their separate parts don't add up to the whole. A resonance here is a frequency at which one scattering channel's phase shift rises through an odd multiple of π/2, where that channel scatters as strongly as it can. It may be sharp or very broad, and is counted only if the shift goes on by at least 0.1π before it falls back. The shifts are found with the crystal's spectrum smoothed over about 0.2% of its highest frequency, so a resonance that needs a sharper feature of that spectrum, such as a flat band's edge, isn't counted. In 200 tests on coarser grids of frequencies and wavevectors, 96% gave the same result within 3%. In the others the lowest resonance moved by up to 60%, or was found on only one grid.", "The pure crystal was relaxed in each method, at 0 K and with no thermal expansion. HSE06's was relaxed in r²SCAN with the hybrid's change in the forces and stress added, as found in a supercell of 72 atoms.", "Its harmonic force constants come from moving each atom by ±0.02 Å, in r²SCAN in a supercell of 256 atoms. HSE06's and PBEsol's are those, plus the method's own difference from r²SCAN in 72 atoms. Each supercell has one k-point, away from Γ, and a cutoff of 420 eV. The dipoles' long-range part has VASP's Born charges in PBEsol, and the electronic permittivity in r²SCAN from our DFT code. It's multiplied by 1.02 in HSE06 and 0.92 in PBEsol, as fitted to their distant force constants.", "Its third- and fourth-order constants were fitted to the forces in small, randomly shaken supercells, in r²SCAN and in PBEsol. HSE06 has no fit of its own. It takes r²SCAN's, with the third order multiplied by 1.03, the ratio of the two methods' cubic forces in one shaken supercell.", "The conductivity is the lattice's alone, with three-phonon, four-phonon and natural isotope scattering, and is a mean over directions unless one is named. Relaxation times were summed over a mesh of 3,703 wavevectors, except in the three lowest branches, which our own script summed over 6,000 distinct ones that crowd towards Γ. There the three- and four-phonon rates are interpolated, with the three-phonon ones near Γ calculated on meshes two and four times as fine. For longer waves than were calculated, both are taken to fall as the square of the frequency. What the full solution of the Boltzmann equation adds to the relaxation times' result was taken from a mesh of 1,125 wavevectors, and the tunnelling between branches was added."], "known_error": "This method missed our pass mark against measurements at 300 K. For 11 impurities that give few free carriers, r²SCAN's added thermal resistivity is typically off by a factor of 1.6, either way, where the mark was 1.5. The worst three are off by 2.5 to 3, and the conductivity itself typically by 22%. Of 21 pairs of their samples that differ clearly, 15 are in the right order. A twelfth impurity gave no result. The change in the force constants is cut off beyond the nearest atoms, in every method alike. Against r²SCAN's own forces for a frozen sound wave, on ten dopants, that put the bonds' part of the scattering off by about 10% in the middle of the acoustic band, and by a typical factor of 1.5 (2.7 at worst) at the lowest frequencies tested, either way. Against published calculations of 12 defects, r²SCAN's added resistivity is within 40% for nine. For three shallow dopants it's about two to four times smaller than theirs, which we haven't explained."}, "results": {"r²SCAN": {"mean_conductivity_at_300_K_W_per_m_K": {"pure": 412, "1e17 per cm³": 407, "1e18 per cm³": 374, "1e19 per cm³": 267, "1e20 per cm³": 120, "1e21 per cm³": 36.7}, "defects_per_cm3_that_lower_it_by": {"a tenth": 1.1e+18, "half": 2.5e+19}, "with_1e20_defects_per_cm3": {"fall_at_300_K_percent": 71, "added_thermal_resistivity_at_300_K_m_K_per_kW": 5.9, "conductivity_at_300_K_with_part_of_the_scattering_W_per_m_K": {"the change of mass alone": 194, "the change of the bonds alone": 144}, "other_conductivities_W_per_m_K": {"across c, at 300 K": {"pure": 438, "with_defects": 119}, "along c, at 300 K": {"pure": 360, "with_defects": 124}, "at 200 K": {"pure": 898, "with_defects": 180}, "at 400 K": {"pure": 260, "with_defects": 94.3}, "at 600 K": {"pure": 150, "with_defects": 68.8}, "with boundaries that limit free paths to 20 nm, at 300 K": {"pure": 32.1, "with_defects": 21.8}, "with boundaries that limit free paths to 100 nm, at 300 K": {"pure": 93.8, "with_defects": 40.6}, "with boundaries that limit free paths to 1000 nm, at 300 K": {"pure": 233, "with_defects": 62.3}}, "below_which_half_of_the_heat_is_carried_by_relaxation_times_at_300_K": {"frequency_THz": {"pure": 5.1}, "free_path_nm": {"pure": 700}}, "mean_scattering_rates_of_phonons_at_300_K_per_ns": {"2 THz": {"by_their_mass_alone": 0.34, "in_the_pure_crystal": 1.9}, "3 THz": {"by_their_mass_alone": 2.1, "in_the_pure_crystal": 6.6}, "4 THz": {"by_the_defects": 270, "by_their_mass_alone": 9.7, "by_their_bonds_alone": 52, "in_the_pure_crystal": 6.6}, "6 THz": {"by_the_defects": 230, "by_their_mass_alone": 150}, "8 THz": {"by_the_defects": 200, "by_their_mass_alone": 120, "by_their_bonds_alone": 250, "in_the_pure_crystal": 30}, "12 THz": {"by_the_defects": 140, "by_their_mass_alone": 60, "by_their_bonds_alone": 120, "in_the_pure_crystal": 100}}}, "lowest_resonance": {"frequency_THz": 4.3}, "the_guest's_neighbours": [{"to": "2 Si", "distance_Å": 2.15, "stretching_constant_eV_per_Å2": 15.7}, {"to": "1 Si", "distance_Å": 2.16, "stretching_constant_eV_per_Å2": 13.6}, {"to": "1 Si", "distance_Å": 2.21, "stretching_constant_eV_per_Å2": 10.9}], "C's_neighbours_in_the_pure_crystal": [{"to": "3 Si", "distance_Å": 1.88, "stretching_constant_eV_per_Å2": 10.3}, {"to": "1 Si", "distance_Å": 1.89, "stretching_constant_eV_per_Å2": 9.6}], "principal_stiffnesses_against_moving_that_atom_alone_eV_per_Å2": {"Ga": [17.2, 22.9, 24.8], "C in the pure crystal": [25.0, 25.5, 25.5]}}, "HSE06": {"mean_conductivity_at_300_K_W_per_m_K": {"pure": 454, "1e17 per cm³": 446, "1e18 per cm³": 401, "1e19 per cm³": 270, "1e20 per cm³": 113, "1e21 per cm³": 32.8}, "defects_per_cm3_that_lower_it_by": {"a tenth": 8.1e+17, "half": 1.8e+19}, "with_1e20_defects_per_cm3": {"fall_at_300_K_percent": 75, "added_thermal_resistivity_at_300_K_m_K_per_kW": 6.6, "conductivity_at_300_K_with_part_of_the_scattering_W_per_m_K": {"the change of mass alone": 205, "the change of the bonds alone": 131}, "other_conductivities_W_per_m_K": {"across c, at 300 K": {"pure": 482, "with_defects": 111}, "along c, at 300 K": {"pure": 396, "with_defects": 117}, "at 200 K": {"pure": 973, "with_defects": 161}, "at 400 K": {"pure": 287, "with_defects": 91.1}, "at 600 K": {"pure": 165, "with_defects": 68.3}, "with boundaries that limit free paths to 20 nm, at 300 K": {"pure": 33.0, "with_defects": 22.3}, "with boundaries that limit free paths to 100 nm, at 300 K": {"pure": 98.2, "with_defects": 41.3}, "with boundaries that limit free paths to 1000 nm, at 300 K": {"pure": 251, "with_defects": 60.8}}, "below_which_half_of_the_heat_is_carried_by_relaxation_times_at_300_K": {"frequency_THz": {"pure": 5.1}, "free_path_nm": {"pure": 820}}, "mean_scattering_rates_of_phonons_at_300_K_per_ns": {"2 THz": {"by_the_defects": 4.6, "by_their_mass_alone": 0.34, "by_their_bonds_alone": 3.4, "in_the_pure_crystal": 1.8}, "3 THz": {"by_their_mass_alone": 2.1, "by_their_bonds_alone": 29, "in_the_pure_crystal": 6.0}, "4 THz": {"by_their_mass_alone": 9.7, "in_the_pure_crystal": 5.9}, "6 THz": {"by_the_defects": 240, "by_their_mass_alone": 150, "by_their_bonds_alone": 160, "in_the_pure_crystal": 20}, "8 THz": {"by_the_defects": 190, "by_their_mass_alone": 120, "by_their_bonds_alone": 240, "in_the_pure_crystal": 30}, "12 THz": {"by_the_defects": 140, "by_their_mass_alone": 59, "by_their_bonds_alone": 120, "in_the_pure_crystal": 91}}}, "lowest_resonance": {"frequency_THz": 3.7}, "the_guest's_neighbours": [{"to": "1 Si", "distance_Å": 2.15, "stretching_constant_eV_per_Å2": 16.7}, {"to": "2 Si", "distance_Å": 2.17, "stretching_constant_eV_per_Å2": 13.1}, {"to": "1 Si", "distance_Å": 2.16, "stretching_constant_eV_per_Å2": 14.1}], "C's_neighbours_in_the_pure_crystal": [{"to": "3 Si", "distance_Å": 1.88, "stretching_constant_eV_per_Å2": 10.8}, {"to": "1 Si", "distance_Å": 1.89, "stretching_constant_eV_per_Å2": 10.1}], "principal_stiffnesses_against_moving_that_atom_alone_eV_per_Å2": {"Ga": [16.3, 22.9, 24.8], "C in the pure crystal": [25.8, 26.3, 26.3]}}, "PBEsol": {"mean_conductivity_at_300_K_W_per_m_K": {"pure": 415, "1e17 per cm³": 408, "1e18 per cm³": 370, "1e19 per cm³": 260, "1e20 per cm³": 118, "1e21 per cm³": 36.5}, "defects_per_cm3_that_lower_it_by": {"a tenth": 9.2e+17, "half": 2.3e+19}, "with_1e20_defects_per_cm3": {"fall_at_300_K_percent": 72, "added_thermal_resistivity_at_300_K_m_K_per_kW": 6.1, "conductivity_at_300_K_with_part_of_the_scattering_W_per_m_K": {"the change of mass alone": 189, "the change of the bonds alone": 143}, "other_conductivities_W_per_m_K": {"across c, at 300 K": {"pure": 440, "with_defects": 117}, "along c, at 300 K": {"pure": 363, "with_defects": 120}, "at 200 K": {"pure": 888, "with_defects": 174}, "at 400 K": {"pure": 262, "with_defects": 92.2}, "at 600 K": {"pure": 151, "with_defects": 67.0}, "with boundaries that limit free paths to 20 nm, at 300 K": {"pure": 31.6, "with_defects": 21.4}, "with boundaries that limit free paths to 100 nm, at 300 K": {"pure": 92.0, "with_defects": 39.7}, "with boundaries that limit free paths to 1000 nm, at 300 K": {"pure": 230, "with_defects": 60.8}}, "below_which_half_of_the_heat_is_carried_by_relaxation_times_at_300_K": {"frequency_THz": {"pure": 4.9}, "free_path_nm": {"pure": 850}}, "mean_scattering_rates_of_phonons_at_300_K_per_ns": {"2 THz": {"by_their_mass_alone": 0.4, "in_the_pure_crystal": 2.2}, "3 THz": {"by_their_mass_alone": 2.6, "by_their_bonds_alone": 10, "in_the_pure_crystal": 6.0}, "4 THz": {"by_the_defects": 420, "by_their_mass_alone": 12, "by_their_bonds_alone": 47, "in_the_pure_crystal": 5.8}, "6 THz": {"by_the_defects": 200, "by_their_mass_alone": 190, "by_their_bonds_alone": 200, "in_the_pure_crystal": 23}, "8 THz": {"by_their_mass_alone": 90, "by_their_bonds_alone": 210, "in_the_pure_crystal": 35}, "12 THz": {"by_the_defects": 140, "by_their_mass_alone": 63, "by_their_bonds_alone": 120, "in_the_pure_crystal": 100}}}, "lowest_resonance": {"frequency_THz": 4.1}, "the_guest's_neighbours": [{"to": "1 Si", "distance_Å": 2.16, "stretching_constant_eV_per_Å2": 15.3}, {"to": "1 Si", "distance_Å": 2.17, "stretching_constant_eV_per_Å2": 13.2}, {"to": "2 Si", "distance_Å": 2.17, "stretching_constant_eV_per_Å2": 12.5}], "C's_neighbours_in_the_pure_crystal": [{"to": "3 Si", "distance_Å": 1.88, "stretching_constant_eV_per_Å2": 10.4}, {"to": "1 Si", "distance_Å": 1.9, "stretching_constant_eV_per_Å2": 9.7}], "principal_stiffnesses_against_moving_that_atom_alone_eV_per_Å2": {"Ga": [16.1, 21.0, 22.6], "C in the pure crystal": [23.9, 24.5, 24.5]}}}, "structure": {"host": {"cell_in_Å": {"r²SCAN": {"a": 3.076, "c": 10.071}, "HSE06": {"a": 3.069, "c": 10.048}, "PBEsol": {"a": 3.079, "c": 10.08}}, "sites_in_r²SCAN": [["Si", "2a", 0.0, 0.0, 0.0], ["Si", "2b", 0.3333, 0.6667, 0.25], ["C", "2a", 0.0, 0.0, 0.1874], ["C", "2b", 0.3333, 0.6667, 0.4381]], "starting_structure": "a calculated one from the Alexandria database"}, "the_guest's_place_in_r²SCAN_as_fractions_of_the_cell": [0.321, 0.658, 0.435], "nearby_atoms_in_r²SCAN_in_Å_from_the_guest_with_x_along_a_and_y_in_the_plane_of_a_and_b": [["Ga", 0.0, 0.0, 0.0], ["Si", 0.07, -2.01, 0.77], ["Si", 0.02, 0.02, -2.16], ["Si", -1.7, 1.09, 0.78], ["Si", 1.77, 1.05, 0.79], ["C", -3.09, 0.04, 0.03], ["C", -1.52, -2.69, 0.03], ["C", 3.14, 0.03, 0.03], ["C", 0.03, -1.81, -2.59], ["C", -1.56, 0.94, -2.59], ["C", 1.59, 2.73, 0.03], ["C", 1.61, -2.72, 0.03], ["C", -1.56, 2.78, 0.03], ["C", 1.6, 0.93, -2.58], ["C", 0.03, -1.81, 2.64], ["C", -1.55, 0.94, 2.63], ["C", 1.59, 0.93, 2.63]]}, "notes": {"on all the methods": ["These values are for this defect alone, spread at random, with no clusters or precipitates. The higher concentrations may be far more than the crystal can dissolve.", "Scattering by the defect's spin, or by its hopping between equivalent distortions, is left out.", "Spin–orbit coupling is left out.", "In r²SCAN, the added resistivity at 1e20 per cm³ changes by 4.2% without the finest mesh of wavevectors, by relaxation times, and by 9.6% if the second neighbours' own force constants come from the strain alone.", "The pure crystal's own force constants and scattering rates were calculated once beforehand, in 392 core-hours, which the runs below leave out."], "on HSE06": ["Left free, it lost some of the symmetry of r²SCAN's structure in the small supercell, but gained under 1 meV by that. The single k-point lacks that symmetry too and is the likely cause, so it was relaxed again with the symmetry held, and that is the structure used. "], "on PBEsol": ["Its highest filled level lies only 0.27 eV below the lowest empty one of that spin. The force constants are sensitive to that gap, and phonons may also scatter by exciting the electrons, which is left out."]}, "run_times": ["r²SCAN relaxation in VASP, 3 runs (72 to 256 atoms): 1,201 to 6,539 s each on 32 vCPUs (AMD EPYC, Intel Xeon).", "r²SCAN relaxation in VASP (72 atoms): 424 s on 16 vCPUs (AMD EPYC).", "r²SCAN force constants in VASP, 3 runs (72 atoms): 426 to 4,015 s each on 16 vCPUs (AMD EPYC).", "the change in the force constants, and the supercell's stability, 4 runs: 1 to 3 s each on 4 vCPUs (AMD EPYC, Intel Xeon).", "r²SCAN force constants in VASP, 5 runs (256 atoms): 4,277 to 7,082 s each on 32 vCPUs (AMD EPYC, Intel Xeon).", "the change in the force constants, matched between the supercells, 3 runs: 2 s each on 4 vCPUs (Intel Xeon).", "the T-matrix, and the Boltzmann equation in phono3py, 3 runs: 244 to 502 s each on 16 vCPUs (AMD EPYC, Intel Xeon).", "the scattering's phase shifts, for any resonances, 3 runs: 69 to 80 s each on 16 vCPUs (Intel Xeon).", "HSE06 relaxation in VASP, 2 runs (72 atoms): 547 to 1,350 s each on 16 vCPUs (AMD EPYC).", "HSE06 single point, with the orbitals' phases, in VASP (72 atoms): 332 s on 16 vCPUs (Intel Xeon).", "HSE06 force constants in VASP, 3 runs (72 atoms): 1,094 to 3,039 s each on 16 vCPUs (AMD EPYC, Intel Xeon).", "PBEsol relaxation in VASP (72 atoms): 231 s on 16 vCPUs (AMD EPYC).", "PBEsol force constants in VASP (72 atoms): 1,058 s on 16 vCPUs (AMD EPYC)."]}